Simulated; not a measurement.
{"material": "A free film of zinc blende (F-43m) ZnO with (110) faces, 3 layers of cations thick, at its crystal's own lattice, bare", "series": ["A free film of zinc blende (F-43m) ZnO with (110) faces, at its crystal's own lattice, bare. What changes is the thickness.", "A free film of a compound in the phase zinc blende (F-43m) with (110) faces, 3 layers of cations thick, at its crystal's own lattice, bare. What changes is the compound."], "method": "Plane-wave PAW DFT in VASP 6.6.1, with static nuclei and a 600 eV cutoff, on a neutral periodic film of Zn3O3 with 14 Å of vacuum and a dipole correction. It was cut from the crystal's r²SCAN+rVV10 structure (indexed on a cell of 4.545, 4.545 and 4.545 Å at 90.0°, 90.0° and 90.0°), with a face of 3.214 × 4.545 Å at 90.0°. Energies are on a 5×2 k-mesh that is shifted off Γ. Levels are on a 6×4 one with Γ, which can miss a band's edge, and so are HSE06's energies, as differences from r²SCAN+rVV10's. One-shot HSE06 is HSE06's energy and levels on r²SCAN+rVV10's orbitals, without self-consistency. There is no vibrational energy, substrate or electrode. The learned potential PET-MAD, with an electrostatic term of ours, relaxed 134 arrangements of a face on 1 cut between the layers of cations, with the inside held, and then 10 whole films. With its steps, r²SCAN+rVV10 relaxed 1 structure. No larger cell was searched, and no other phase unless the film fell into it. Every atom was free, with no symmetry. The other functionals' values are single points on that structure and on its crystal's. By our own marks, a film keeps its phase if at most a twentieth of its middle layers' bonds break, as few are new, and as vectors they lie within 0.35 Å of the crystal's on average. A bond that moves by over 1.2 Å counts as broken.", "known_errors": ["r²SCAN+rVV10's bare surface energies, as means over Wulff shapes, against 17 measured on oxides, nearly all by calorimetry on powders: 28% off on average (our mark is 25%), and 7 are too large in size; the changes between them are 79% off (mark 50%), and 37 of 49 go the right way. This missed our marks. The measurements disagree too: monoclinic ZrO2 has 3.45 J/m² by its heat of solution (Radha et al., 2009), and 1.93 by that of adsorbing water (Drazin and Castro, 2015).", "r²SCAN+rVV10's shifts of the outer atoms, against 18 from diffraction on TiO2, Al2O3, MgO and ZnO: 64% off on average (our mark is 40%), and 12 are too large in size; 16 of 18 have the right sign. This missed our marks.", "The crystals' ionisation energies in HSE06, one-shot or self-consistent, against 9 from photoemission on oxides and GaN: 7% off on average (our mark is 10%), and 3 are too large in size; the changes between them are 71% off (mark 50%), and 24 of 27 go the right way. This missed our marks.", "A search with twice the effort, from another seed, found a lower form, by over 0.02 J/m², in 0 of 40 bare films that keep their phase. The largest gain was 0.00 J/m², or 0% of their mean surface energy.", "The records give the forms so found, but a film with no such start may have missed as much.", "In PBEsol, Quantum ESPRESSO's energies for each area differ from VASP's by 1.1% on average, in 82 of our bare films.", "On average over the 27 of our bare ZnO films that had both, one-shot HSE06 differs from self-consistent HSE06 by 0.4% in the energy for each area, +0.32 eV (+5.0%) in the ionisation energy and +0.09 eV (+3.4%) in the gap."], "thickness_at_the_crystal's_density_nm": 0.48, "r²SCAN+rVV10_phase": "Of the 4 bonds that its middle has as cut, it has broken 0, and it has made 0 new. As vectors they lie 0.16 Å from the crystal's. The coordination there is 4.0. So it keeps its phase.", "energies": {"about": "The film's energy over that of its crystal, for the area of its two faces, so it's their mean.", "surface_energy_J_per_m2": {"r²SCAN+rVV10": 1.367, "r²SCAN": 1.197, "PBEsol": 1.08, "LDA": 1.247, "one-shot HSE06": 1.066, "HSE06": 1.063, "spread_as_percent_of_the_main_value": 22}, "the_compound's_usual_phase": "wurtzite (P6₃mc)", "the_film's_energy_over_that_phase's_crystal_meV_per_cation": {"r²SCAN+rVV10": 848.2, "r²SCAN": 745.3, "PBEsol": 670.1, "LDA": 771.6, "one-shot HSE06": 670.8, "HSE06": 668.5}, "its_own_crystal's_part_of_that_meV_per_cation": {"r²SCAN+rVV10": 17.1, "r²SCAN": 17.6, "PBEsol": 13.9, "LDA": 13.2, "one-shot HSE06": 22.6, "HSE06": 22.5}}, "r²SCAN+rVV10_stress": {"about": "The film's stress beyond its crystal's, as the mean of its two faces. It's positive where a face would shrink, and x is along the cell's first axis.", "surface_stress_N_per_m": {"xx": -1.4, "yy": 0.24, "xy": 0.0}}, "levels_eV": {"the_top's_vacuum_over_the_bottom's": {"r²SCAN+rVV10": 0.0, "r²SCAN": 0.0, "PBEsol": 0.0, "LDA": 0.0, "HSE06": 0.0}, "about_the_edges": "Against the vacuum beside each face. The film's own edges are its last filled and first empty levels, wherever in the film they lie. The crystal's edges are those of the bulk, placed by the mean potential at the middle layers' cations, so they leave out surface states and confinement.", "the_film's_own_edges": {"r²SCAN+rVV10": {"top": {"ionisation_energy": 5.94, "electron_affinity": 4.16}, "bottom": {"ionisation_energy": 5.94, "electron_affinity": 4.16}, "gap": 1.78}, "one-shot HSE06": {"top": {"ionisation_energy": 7.02, "electron_affinity": 3.9}, "bottom": {"ionisation_energy": 7.02, "electron_affinity": 3.9}, "gap": 3.12}, "HSE06": {"top": {"ionisation_energy": 6.72, "electron_affinity": 3.69}, "bottom": {"ionisation_energy": 6.72, "electron_affinity": 3.69}, "gap": 3.03}}, "the_crystal's_edges": {"r²SCAN+rVV10": {"top": {"ionisation_energy": 5.97, "electron_affinity": 4.89}, "bottom": {"ionisation_energy": 5.97, "electron_affinity": 4.89}, "gap": 1.08}, "one-shot HSE06": {"top": {"ionisation_energy": 7.02, "electron_affinity": 4.57}, "bottom": {"ionisation_energy": 7.02, "electron_affinity": 4.57}, "gap": 2.45}, "HSE06": {"top": {"ionisation_energy": 6.71, "electron_affinity": 4.31}, "bottom": {"ionisation_energy": 6.7, "electron_affinity": 4.31}, "gap": 2.4}}}, "r²SCAN+rVV10_structure": {"about": "Coordinations are Hoppe's effective ones, with their weighted bond lengths. An anion's charge is Bader's, with its hydrogens'. A face's anions are those down to 1.2 Å under its outer layer of cations.", "space_group_within_0.05_A": "Pmm2", "its_cut_leaves_two_like_faces": true, "the_crystal": {"coordination": 4.0, "bond_A": 1.968, "bader_charge_e": 1.26, "anions": ["1 O on 4 cations at 1.97 Å, -1.26 e"]}, "layers_of_cations_from_the_top": {"coordination": [2.9, 4.0, 2.9], "bond_A": [1.88, 1.971, 1.88], "bader_charge_e": [1.21, 1.25, 1.21]}, "spacings_between_them_A": [1.42, 1.42], "their_changes_from_the_crystal's_percent": [-11.6, -11.6], "each_face's_anions_and_any_foreign_ones_inside": {"top": ["1 O on 3 cations at 1.90 Å, -1.21 e"], "bottom": ["1 O on 3 cations at 1.90 Å, -1.21 e"]}, "cell_A": [[3.214, 0.0, 0.0], [0.0, 4.545, 0.0], [0.0, 0.0, 17.2]], "fractional_positions": {"O": "0.4997 0.7677 0.5937; 0.0001 0.2662 0.5000; 0.5006 0.7678 0.4063", "Zn": "0.9997 0.9650 0.5826; 0.5001 0.5121 0.5000; 0.0006 0.9651 0.4174"}}, "run_times": ["a crystal's r²SCAN+rVV10 relaxation in VASP, with steps from PET-MAD, 4 runs (2 to 4 atoms): 198 to 322 s each on 8 vCPUs (AMD EPYC).", "a search of the faces with the learned potential PET-MAD, 2 runs (6 atoms): 69 to 84 s each on 16 vCPUs (AMD EPYC, Intel Xeon).", "a film's r²SCAN+rVV10 relaxation in VASP, with steps from PET-MAD (6 atoms): 195 s on 8 vCPUs (AMD EPYC).", "a film's single points in VASP, in r²SCAN+rVV10, r²SCAN, PBEsol and the LDA, with Bader's charges by critic2 (6 atoms): 289 s on 8 vCPUs (Intel Xeon).", "a film's one-shot HSE06 single point in VASP, after one in r²SCAN+rVV10 (6 atoms): 202 s on 8 vCPUs (AMD EPYC).", "a film's HSE06 single point in VASP, after one in r²SCAN+rVV10 (6 atoms): 430 s on 16 vCPUs (AMD EPYC).", "a crystal's single points in VASP, in r²SCAN+rVV10, r²SCAN, PBEsol and the LDA, with Bader's charges by critic2, 3 runs (2 to 4 atoms): 149 to 258 s each on 8 vCPUs (AMD EPYC).", "a crystal's one-shot HSE06 single point in VASP, after one in r²SCAN+rVV10, 3 runs (2 to 4 atoms): 121 to 370 s each on 8 vCPUs (AMD EPYC, Intel Xeon).", "a crystal's HSE06 single point in VASP, after one in r²SCAN+rVV10, 2 runs (2 atoms): 2,282 to 2,350 s each on 16 vCPUs (AMD EPYC, Intel Xeon).", "a crystal's HSE06 single point in VASP, after one in r²SCAN+rVV10 (4 atoms): 2,383 s on 32 vCPUs (AMD EPYC).", "a crystal's r²SCAN+rVV10 relaxation in VASP, with steps from PET-MAD (8 atoms): 727 s on 16 vCPUs (AMD EPYC)."]}